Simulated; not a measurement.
{"material": "amorphous SiO₂/largely crystalline HfO₂ with an oxide layer of 50% B and 50% Sc, at 10.9×10¹⁴ cations/cm²", "family": "thinner and thicker dipole layers between amorphous silica and largely crystalline hafnia", "design": {"dopant": "Sc", "codopant": "B", "share": 50, "cations": 12}, "added_cations_1e14_per_cm2": {"B": 5.44, "Sc": 5.44}, "method": "Learned potentials made this structure. NEP89 quenched the two films, and PET-MAD relaxed them, and then, with every mass set to 25 u, melted the middle of the stack at 5000 K, held it at 3200 K for 4.5 ps, cooled it to 1400 K in 9 ps and then to 100 K, and relaxed it. r²SCAN at 500 eV (PAW, Γ point, dipole correction) then relaxed it for up to 12 steps, towards 0.12 eV/Å. Atoms tagged 0 stayed where the potentials put them, and those tagged 2 moved as one body. The undoped stacks' and crystalline oxides' values were calculated beforehand in the DFT code, with the same PAW files. A threshold shift is the vacuum step of a blank, which is the same stack with a layer of HfO₂, less this stack's. The blank's layer has as many cations as this one. What HSE06 adds to the blank is taken from a blank with eight. No cell was tested for whether bonds still join the silica to the hafnia.", "check_against_measurements": "At this dose the method failed its check. With La, Al and Y, mean shifts from the blank were 0.37 V off, where predicting no shift gives 0.29, though the three came out in the measured order. From the stack with no layer, which wasn't the check's zero, they were 0.20 V off. The measured values were interpolated or scaled from other doses, and the other elements and quantities are unchecked at this one. No measured shift was compared for B. Measured with Sc alone, in other stacks: −0.05 V for a whole film of its oxide, with fixed charge taken out (Adachi et al., ECS Transactions 11(4), 157, 2007).", "limits": "There is no silicon channel, gate metal or fixed charge, and the layer was put at the interface by hand. The potentials have no explicit long-range electrostatics. PET-MAD's energies favour large dipoles more than r²SCAN's do, so it probably exaggerates differences between layers. The slab's free faces can set its gap. The melt's height is fixed by an assumed volume for each oxide, which the added thickness mostly repeats.", "note": "This is one small glass. Its step scatters from glass to glass by 0.6 to 1.2 V, depending on the layer, so only the mean of many is a prediction. A state's shares are as the DFT code divides it among the atoms, and another division would give other shares.", "zero_of_the_shifts": "The blank only adds HfO₂ to HfO₂, which should shift nothing, yet its vacuum step lies 0.41 ± 0.05 V from that of the stack with no layer, for an unknown cause. So the zero of these shifts is unsure by about that much, and those from the blank were mostly more negative than the measured ones. This layer's mean shift is negative from the blank and positive from the stack with no layer, so the calculation doesn't show which way it moves a threshold.", "threshold_shift_of_all_cells_V": {"mean": -0.246, "standard_error": 0.081, "cells": 127, "mean_from_the_stack_with_no_layer": 0.161}, "r2SCAN": {"vacuum_step_hafnia_less_silica_eV": -0.262, "slab_gap_eV": 4.208, "highest_filled_state_shares": {"Si": 0.01, "O": 0.94, "Hf": 0.01, "Sc": 0.03, "B": 0.01}, "lowest_empty_state_shares": {"Si": 0.26, "O": 0.71, "Hf": 0.01, "Sc": 0.02, "B": 0.01}, "threshold_shift_V": -1.241, "largest_force_left_eV_per_angstrom": 0.047, "dopants": {"B": {"effective_coordination_number": 2.96, "oxygen_bond_angstrom": 1.385, "share_of_its_oxygens_on_Si": 0.12, "share_of_its_oxygens_on_Hf": 0.59}, "Sc": {"effective_coordination_number": 4.31, "oxygen_bond_angstrom": 2.017, "share_of_its_oxygens_on_Si": 0.26, "share_of_its_oxygens_on_Hf": 0.57}}, "Si_O_Si_bridges": 44, "oxygens_on_one_Si": 8, "O_O_bonds": 0}, "structure_from_the_learned_potentials": {"cell_angstrom": [10.5, 10.5, 30.0], "elements": "Si O O Si O O Si O O O O O O O O O O O Si Si O Si O O O O Si Si O O Si O O Si Si O Si O Si Si O O O O Si Si O O O O O O O Si Si O O O Si Si Si O O Si O O O Si O O O Si O O O O Hf O O O O Hf O O O O Hf O O O O O O Hf O Hf O O Hf O O O O Hf Hf Hf Hf Hf O Hf Hf Hf Hf O Hf Hf Hf O Hf O O O O Hf O Hf O O O O O O O O O O Hf O O Hf O Hf O O O Sc O O Sc Sc B O O Sc O Sc B O O O O B O O O O Sc O B B B O O O", "tags": "001001101000110110010000100110111011001001111000011011011100100101110101111211211112112222121222212212221121211121221122111221112212122211222112111111111111111111111111111111", "positions_angstrom": [[9.808, 4.388, 6.216], [6.827, 3.411, 8.01], [9.646, 6.542, 12.365], [0.954, 9.727, 6.664], [6.502, 7.398, 5.668], [4.879, 6.716, 10.093], [2.994, 4.499, 9.361], [2.878, 5.903, 8.572], [8.639, 7.458, 10.009], [0.759, 0.532, 5.678], [5.803, 4.938, 6.22], [9.678, 7.114, 7.671], [5.251, 5.689, 12.451], [4.3, 0.856, 11.746], [9.866, 4.404, 7.831], [3.022, 8.345, 9.435], [9.846, 1.088, 12.06], [4.779, 7.23, 7.505], [6.358, 0.833, 6.652], [8.558, 0.246, 11.447], [8.28, 4.0, 5.822], [10.03, 7.358, 6.108], [0.396, 3.266, 5.723], [7.738, 0.859, 7.55], [6.394, 4.41, 10.427], [0.888, 8.255, 5.982], [6.811, 3.658, 6.413], [9.943, 6.868, 10.844], [2.22, 9.831, 11.45], [4.859, 0.7, 7.368], [0.058, 4.159, 9.259], [3.038, 7.293, 11.869], [1.749, 1.813, 11.541], [3.263, 0.778, 7.802], [5.828, 3.424, 9.26], [3.256, 4.826, 10.944], [3.914, 7.117, 8.848], [10.159, 9.804, 7.686], [5.711, 1.598, 11.485], [6.037, 6.415, 6.863], [4.265, 3.652, 8.829], [0.167, 3.534, 12.708], [5.812, 1.955, 9.928], [1.622, 3.733, 9.107], [4.101, 6.148, 11.415], [0.844, 1.93, 6.528], [7.196, 6.24, 8.021], [6.655, 10.052, 5.67], [10.175, 5.834, 5.542], [9.796, 2.65, 17.414], [10.433, 5.52, 10.084], [2.39, 1.992, 7.091], [0.677, 7.928, 10.696], [2.857, 0.751, 10.982], [7.415, 8.677, 6.065], [8.446, 9.448, 12.427], [10.016, 2.932, 10.196], [3.111, 0.902, 9.408], [9.21, 0.554, 8.197], [8.287, 7.394, 8.44], [9.684, 1.396, 16.367], [6.299, 2.237, 5.807], [8.869, 8.301, 5.42], [2.22, 8.311, 10.869], [10.222, 1.77, 7.728], [7.643, 4.5, 12.869], [7.129, 0.962, 11.826], [6.318, 4.518, 12.05], [7.6, 8.695, 7.707], [8.875, 0.24, 9.821], [2.43, 9.941, 7.332], [0.2, 2.434, 11.587], [7.713, 3.502, 19.469], [4.598, 0.245, 19.008], [6.27, 7.82, 20.574], [6.323, 8.988, 24.568], [7.988, 6.632, 20.288], [2.857, 7.954, 20.422], [2.825, 8.99, 24.57], [2.857, 2.658, 20.042], [4.825, 8.335, 18.579], [1.114, 6.573, 20.405], [8.29, 8.421, 19.372], [4.569, 6.585, 22.566], [1.062, 5.082, 18.982], [0.408, 8.128, 19.454], [4.568, 2.587, 24.142], [9.821, 6.549, 24.527], [1.071, 9.31, 22.757], [2.821, 3.736, 24.58], [0.822, 5.294, 14.882], [6.319, 1.294, 24.513], [5.723, 1.979, 17.261], [2.822, 10.425, 23.037], [1.064, 1.339, 22.557], [6.323, 10.425, 23.04], [4.567, 1.334, 22.556], [10.011, 10.378, 17.088], [9.822, 10.429, 23.043], [9.823, 8.992, 24.575], [9.764, 5.719, 20.885], [4.572, 9.308, 22.751], [8.072, 1.338, 22.561], [4.573, 7.841, 24.147], [9.824, 9.789, 19.07], [8.152, 1.747, 20.521], [1.069, 2.587, 24.147], [2.766, 4.841, 15.312], [6.316, 3.736, 24.57], [2.953, 4.344, 18.902], [6.486, 9.484, 19.259], [4.289, 8.121, 16.579], [8.074, 7.841, 24.148], [1.236, 0.198, 19.037], [6.32, 5.176, 23.046], [2.82, 5.176, 23.052], [4.518, 6.813, 20.3], [2.928, 0.244, 20.979], [1.072, 7.843, 24.152], [9.819, 1.296, 24.518], [6.25, 2.748, 21.026], [3.614, 6.537, 15.565], [8.374, 5.791, 18.492], [9.821, 5.179, 23.053], [8.075, 6.587, 22.565], [2.91, 9.56, 19.194], [9.798, 0.194, 20.912], [6.32, 0.172, 20.924], [8.072, 4.061, 22.76], [8.075, 9.31, 22.755], [2.892, 5.413, 20.89], [2.822, 6.548, 24.523], [4.925, 9.705, 15.691], [2.817, 1.294, 24.508], [1.07, 4.062, 22.765], [6.324, 6.545, 24.518], [6.291, 0.735, 15.891], [0.288, 1.476, 15.174], [4.567, 4.058, 22.755], [8.07, 2.59, 24.147], [9.819, 3.738, 24.579], [4.569, 1.596, 20.472], [2.533, 8.838, 17.315], [1.067, 6.59, 22.569], [7.105, 9.541, 16.999], [1.145, 1.516, 20.527], [6.247, 4.278, 16.95], [9.994, 2.695, 20.302], [7.498, 5.73, 16.727], [9.66, 4.028, 18.832], [7.09, 8.631, 15.962], [6.333, 5.197, 20.65], [5.484, 3.031, 12.393], [9.509, 4.937, 13.451], [9.086, 5.571, 15.436], [0.829, 9.01, 16.085], [10.398, 6.056, 15.621], [8.186, 1.311, 15.717], [0.192, 7.151, 16.303], [8.009, 0.481, 19.004], [7.54, 8.97, 14.662], [6.436, 3.81, 20.064], [1.936, 9.619, 14.643], [5.42, 1.777, 14.385], [9.873, 9.409, 14.323], [5.28, 3.458, 19.037], [0.783, 0.267, 13.746], [4.143, 5.877, 18.625], [8.631, 9.268, 13.834], [4.859, 2.812, 13.814], [5.79, 3.257, 17.689], [6.496, 7.403, 16.199], [3.907, 3.679, 14.122], [2.801, 3.913, 16.981]]}, "structure_after_r2SCAN": {"cell_angstrom": [10.5, 10.5, 30.0], "elements": "Si O O Si O O Si O O O O O O O O O O O Si Si O Si O O O O Si Si O O Si O O Si Si O Si O Si Si O O O O Si Si O O O O O O O Si Si O O O Si Si Si O O Si O O O Si O O O Si O O O O Hf O O O O Hf O O O O Hf O O O O O O Hf O Hf O O Hf O O O O Hf Hf Hf Hf Hf O Hf Hf Hf Hf O Hf Hf Hf O Hf O O O O Hf O Hf O O O O O O O O O O Hf O O Hf O Hf O O O Sc O O Sc Sc B O O Sc O Sc B O O O O B O O O O Sc O B B B O O O", "tags": "001001101000110110010000100110111011001001111000011011011100100101110101111211211112112222121222212212221121211121221122111221112212122211222112111111111111111111111111111111", "positions_angstrom": [[9.808, 4.388, 6.216], [6.827, 3.411, 8.01], [9.675, 6.606, 12.347], [0.954, 9.727, 6.664], [6.502, 7.398, 5.668], [4.882, 6.706, 10.084], [2.996, 4.502, 9.364], [2.878, 5.903, 8.572], [8.644, 7.471, 10.0], [0.759, 0.532, 5.678], [5.803, 4.938, 6.22], [9.678, 7.114, 7.671], [5.274, 5.669, 12.438], [4.323, 0.86, 11.707], [9.866, 4.404, 7.831], [3.047, 8.359, 9.429], [9.84, 1.139, 12.019], [4.779, 7.23, 7.505], [6.358, 0.833, 6.652], [8.602, 0.237, 11.415], [8.28, 4.0, 5.822], [10.03, 7.358, 6.108], [0.396, 3.266, 5.723], [7.738, 0.859, 7.55], [6.418, 4.426, 10.395], [0.888, 8.255, 5.982], [6.811, 3.658, 6.413], [9.961, 6.897, 10.824], [2.241, 9.833, 11.434], [4.859, 0.7, 7.368], [0.061, 4.176, 9.257], [3.054, 7.292, 11.856], [1.749, 1.79, 11.51], [3.263, 0.778, 7.802], [5.832, 3.423, 9.26], [3.263, 4.827, 10.943], [3.914, 7.117, 8.848], [10.159, 9.804, 7.686], [5.754, 1.57, 11.459], [6.037, 6.415, 6.863], [4.265, 3.652, 8.829], [0.249, 3.621, 12.575], [5.848, 1.946, 9.903], [1.623, 3.74, 9.105], [4.121, 6.143, 11.416], [0.844, 1.93, 6.528], [7.196, 6.24, 8.021], [6.655, 10.052, 5.67], [10.175, 5.834, 5.542], [9.958, 2.748, 17.107], [10.434, 5.538, 10.072], [2.39, 1.992, 7.091], [0.702, 7.944, 10.646], [2.88, 0.752, 10.967], [7.415, 8.677, 6.065], [8.593, 9.406, 12.322], [10.005, 2.928, 10.147], [3.116, 0.905, 9.397], [9.21, 0.554, 8.197], [8.287, 7.394, 8.44], [9.845, 1.456, 16.111], [6.299, 2.237, 5.807], [8.869, 8.301, 5.42], [2.241, 8.31, 10.86], [10.222, 1.77, 7.728], [7.699, 4.515, 12.818], [7.146, 0.88, 11.788], [6.361, 4.52, 12.021], [7.6, 8.695, 7.707], [8.895, 0.233, 9.795], [2.43, 9.941, 7.332], [0.209, 2.456, 11.539], [7.993, 3.553, 19.192], [4.899, 0.3, 18.767], [6.575, 7.875, 20.355], [6.639, 9.065, 24.308], [8.296, 6.705, 20.063], [3.15, 8.016, 20.2], [3.14, 9.068, 24.31], [3.153, 2.73, 19.811], [5.092, 8.384, 18.422], [1.411, 6.653, 20.148], [8.604, 8.491, 19.171], [4.885, 6.662, 22.305], [1.352, 5.16, 18.739], [0.709, 8.204, 19.204], [4.884, 2.665, 23.882], [10.137, 6.626, 24.267], [1.387, 9.387, 22.496], [3.137, 3.813, 24.319], [0.948, 5.333, 14.715], [6.635, 1.372, 24.252], [5.881, 1.984, 17.016], [3.138, 10.502, 22.776], [1.379, 1.417, 22.297], [6.639, 10.503, 22.78], [4.883, 1.412, 22.296], [10.267, 10.477, 16.846], [10.138, 10.507, 22.782], [10.139, 9.07, 24.314], [10.072, 5.788, 20.634], [4.888, 9.385, 22.491], [8.388, 1.416, 22.3], [4.889, 7.919, 23.886], [10.115, 9.87, 18.834], [8.444, 1.813, 20.263], [1.385, 2.665, 23.887], [2.866, 4.803, 15.138], [6.632, 3.813, 24.309], [3.24, 4.415, 18.682], [6.782, 9.528, 19.046], [4.53, 7.968, 16.452], [8.39, 7.919, 23.887], [1.537, 0.267, 18.764], [6.635, 5.253, 22.786], [3.136, 5.254, 22.792], [4.819, 6.883, 20.042], [3.23, 0.314, 20.717], [1.388, 7.921, 23.892], [10.135, 1.374, 24.257], [6.555, 2.825, 20.79], [3.794, 6.455, 15.348], [8.65, 5.852, 18.27], [10.137, 5.256, 22.793], [8.39, 6.665, 22.304], [3.208, 9.617, 18.963], [10.107, 0.274, 20.653], [6.634, 0.255, 20.671], [8.388, 4.139, 22.499], [8.391, 9.388, 22.494], [3.214, 5.48, 20.614], [3.138, 6.626, 24.263], [5.176, 9.561, 15.556], [3.133, 1.371, 24.247], [1.386, 4.14, 22.504], [6.64, 6.623, 24.257], [6.451, 0.682, 15.72], [0.39, 1.583, 14.872], [4.883, 4.136, 22.494], [8.385, 2.667, 23.886], [10.135, 3.816, 24.319], [4.876, 1.668, 20.22], [2.803, 8.784, 17.124], [1.383, 6.668, 22.309], [7.345, 9.538, 16.849], [1.456, 1.587, 20.265], [6.427, 4.261, 16.677], [10.295, 2.759, 20.008], [7.683, 5.71, 16.58], [9.944, 4.1, 18.574], [7.278, 8.612, 15.832], [6.631, 5.256, 20.374], [5.567, 3.017, 12.326], [9.583, 4.967, 13.389], [9.248, 5.676, 15.306], [1.106, 9.057, 15.938], [10.574, 6.134, 15.466], [8.325, 1.295, 15.504], [0.413, 7.209, 16.143], [8.304, 0.545, 18.755], [7.753, 8.901, 14.54], [6.74, 3.871, 19.819], [2.148, 9.736, 14.495], [5.484, 1.651, 14.213], [10.083, 9.374, 14.166], [5.542, 3.493, 18.8], [0.938, 0.278, 13.558], [4.421, 5.969, 18.314], [8.832, 9.213, 13.724], [4.919, 2.721, 13.718], [5.987, 3.259, 17.446], [6.701, 7.381, 16.1], [3.945, 3.558, 14.002], [2.974, 3.899, 16.799]]}, "run_times": ["melt and quench of 2 cells with the learned potential PET-MAD, 64 runs (174 atoms): 3,039 to 5,379 s each on 4 vCPUs (AMD EPYC).", "r²SCAN relaxation, 127 runs (174 atoms): 98 to 826 s each on 16 vCPUs (AMD EPYC, Intel Xeon).", "HSE06 single point, 4 runs (174 atoms): 584 to 919 s each on 16 vCPUs (AMD EPYC, Intel Xeon)."]}